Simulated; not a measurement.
{"formula": "Ca6PdSb2", "space_group": "P-62m", "property": "magnetic ground state among collinear orders", "method": {"name": "r²SCAN+rVV10", "program": "dft", "known_error": "On metals with no moment on V to Ni or in an f shell in our tests, it told rightly whether a magnet has a net moment or is an antiferromagnet in 4 of 7, gave moments to 7 of 18 that have no magnetic order, and made weak magnets' moments several times too large. Its competing phases and elements may have used any of our builds. Put on one zero, their energies agreed within 0.13 meV per atom in nine of ten, but about one magnetic run in fifty ended in another state."}, "notes": ["The moments are spins alone, and a site's is that within a sphere whose radius is about 0.4 of its atom's shortest bond.", "A label such as Ca1 counts that element's sites, in the structure's order.", "The values with spin–orbit coupling rest on a further run, with no atom moved and the spins started along c. All the others leave it out."], "caution": "Some of these results are doubtful; see the notes after them.", "structure": {"cell": {"a": 8.281, "c": 4.499}, "sites": [["Ca", "3f", 0.4094, 0, 0], ["Ca", "3g", 0.7546, 0, 0.5], ["Pd", "1a", 0, 0, 0], ["Sb", "2d", "1/3", "2/3", 0.5]], "relaxed_in": "r²SCAN+rVV10", "starting_structure": "a calculated one from the Alexandria database"}, "values": {"magnetic_order": "ferromagnetic", "kind_of_order_is_decided_in_this_method": false, "net_moment_μB_per_formula_unit": 0.71, "magnetisation_T": 0.031, "site_moments_μB": {"Ca1": 0.05}, "spin_polarisation_at_fermi_level_percent": -71, "with_spin_orbit": {"net_spin_moment_μB_per_formula_unit": 0.52}, "without_it_on_the_same_k_points": {"net_spin_moment_μB_per_formula_unit": 0.52}, "list_of_orders": [{"order": "parallel spins", "energy_meV_per_magnetic_atom": -0.1}, {"order": "no moments", "energy_meV_per_magnetic_atom": 7.9}]}, "ground_state": {"method": "r²SCAN+rVV10", "program": "dft", "energy_above_hull_meV_per_atom": 51}, "notes_on_the_results": {"notes": ["By their coarse meshes of k-points, the list's energies can be several meV off.", "The polarisation is averaged over about 0.1 eV, and is negative since it favours the minority spin.", "The magnetic order is undecided, since a rougher run with opposed spins, which are slight within the atomic spheres, ended near or below parallel spins and wasn't followed up. The values are for the lowest of the other states. DFT often gives a metal weak moments that the real one lacks, so this one's may not be real.", "No state is clearly lower than this one, of those found from seven collinear starts. The list's distances and energies, per magnetic atom, are from rougher runs with fewer k-points, on the structure relaxed from parallel spins. With the full k-points, and relaxed only where that promised a gain, the best other state lies 8.0 meV per magnetic atom higher. Most of the moment lies outside the spheres of the atoms that count as magnetic, so these energies aren't couplings between those atoms' spins. One rougher run, whose opposed spins are slight within the atomic spheres, ended 0.1 meV per magnetic atom above parallel spins, and isn't counted among the other states. So parallel spins may lead by less or not at all. The atoms that count as magnetic here are half of the Ca.", "Its states at the Fermi level have no value with spin–orbit coupling, since the ground state and the further runs with it and without it don't all have the same net moment, which may or may not be the coupling's doing."]}}